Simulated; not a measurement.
{"formula": "ZnO", "space_group": "P6_3mc", "property": "point defect", "of": {"defect": "interstitial H"}, "method": {"name": "HSE06 supercell at one k-point, with the atoms relaxed from where r²SCAN left them after a search in PBEsol, and corrected for its size, with r²SCAN's changes of energy in a larger supercell of 140 atoms", "program": "VASP 6.6.1, with our DFT code for the band gap and the permittivities, and pydefect 0.10.1 for the correction", "known_error": "Hydrogen's levels were 0.09 eV from measured ones on average in eight semiconductors; those tests had no larger supercell and no relaxation in the hybrid."}, "notes": ["Charges from +1 to −1 were calculated, in a supercell of 72 atoms whose images lie 9.7 Å apart. There, at one mean-value k-point, away from Γ, VASP relaxed 13 defect structures with PBEsol, and then, with r²SCAN, the best at each charge that the defect held. A relaxation stops, often at its first step in the second functional, once it is predicted to gain under 4 meV more in the first or 8 meV in the second, and that gain is counted. One that runs out of steps may have up to 50 meV left. The size correction (after Kumagai and Oba) uses a static permittivity of 8.8 to 9.7 by axis.", "Only the nearest neighbours are listed, so longer bonds may be left out.", "The remaining notes are on the crystal's structure and ground state.", "The gap of an oxide of Zn, Cd, In or tetravalent Sn in r²SCAN is often half the real one."], "caution": "Some of these results are doubtful; see the notes after them.", "values": {"host_band_gap_eV": 2.53, "stable_charges": [1, 0], "transition_levels": [{"charges": "+1/0", "above_valence_band_eV": 2.49, "below_conduction_band_eV": 0.03, "kind": "shallow donor"}]}, "measured": ["Measured on ZnO (P63mc): defect level below the conduction band 53 meV (for H, donor, bond-centred interstitial).", "Measured on ZnO (P63mc): defect level below the conduction band 37 meV (for H, donor, interstitial H, first of two listed values, photoluminescence).", "Measured on ZnO (P63mc): defect level below the conduction band 30 meV, or 0.03 eV (for H, donor, interstitial, EPR).", "Measured on ZnO (P63mc): defect level below the conduction band 46 meV (for H, donor, interstitial)."], "structure": {"cell": {"a": 3.235, "c": 5.212}, "sites": [["Zn", "2b", "1/3", "2/3", 0], ["O", "2b", "1/3", "2/3", 0.3795]], "relaxed_in": "r²SCAN", "starting_structure": "a measured one from the Crystallography Open Database"}, "ground_state": {"method": "r²SCAN", "program": "our DFT code", "energy_above_hull_meV_per_atom": 0, "magnetic_order": "none"}, "notes_on_the_results": {"notes": ["VASP then relaxed the perfect cell and four of the defect's structures in HSE06, on the same lattice. The perfect cell's atoms hardly moved. The valence-band top is the perfect cell's highest level, moved by r²SCAN's step from its k-point to the true top, and the gap of 2.5 eV is HSE06's by our DFT code.", "With r²SCAN, VASP also relaxed the states that are stable or nearly so in a larger supercell, of 140 atoms whose images lie 12.4 Å apart, and corrected them likewise. That changed their energies by −0.03 eV at +1. HSE06 wasn't run in that cell, and its energies at those charges are given the same changes.", "As the Fermi level rises through the gap, the defect's charge goes from +1 to 0. (+1/0) is shallow: no deeper state of its electron was found, and a hydrogen-like model with a calculated band mass of 0.2 free-electron masses binds it by roughly 0.034 eV. No negative state was found to be stable in the gap.", "Counting from the valence-band top, the study from r²SCAN's energies, in the same gap, has (+1/0) shallow, about 0.034 eV from the conduction-band bottom by a hydrogen-like model.", "At a charge of +1, it has 1 O at 0.98 Å.", "The defect's own relaxation in HSE06 gained 0.01 eV at +1, 0.03 eV at 0 and 0.01 eV at −1.", "From H₂ gas at 1000 K and 1 bar, whatever else that would form, H⁺ costs −0.68 eV with the Fermi level at the valence-band top.", "These further numbers aren't settled. Another state at a charge of 0 isn't counted, since some of the charge is in a band. If it is counted, then by HSE06's own states, at +1, 0 and −1, (+1/0) lies 0.47 eV inside the conduction band. The energy of so spread an electron depends on the cell. At its one k-point, the perfect crystal's lowest empty level lies 0.88 eV above the conduction-band bottom, and the electron gains up to 0.15 eV by exchange with itself.", "A shallow level's depth isn't the hybrid's own, since the model takes its mass and permittivity from the study in r²SCAN. HSE06 often makes so wide a gap too narrow, by a few tenths of an eV or, in the widest, by over 2 eV, so levels may lie further from one edge or both than is given, and one just inside the true gap may be missed."]}, "run_times": {"this_property": ["Our DFT code, r²SCAN single point (4 atoms, 245 k-points): 4 s on 4 vCPUs (Intel Xeon Platinum 8488C).", "Our DFT code, HSE06 single point with band energies (4 atoms, 405 k-points, bands at 1 k-point): 16 s on 16 vCPUs (AMD EPYC).", "Our DFT code, r²SCAN single point with band energies (4 atoms, 486 k-points, bands at 4 k-points): 6 s on 4 vCPUs (Intel Xeon Platinum 8488C).", "Our DFT code, r²SCAN DFPT Γ-point phonons, permittivity and Born charges with their ground state (4 atoms, 600 k-points, 600-point k-mesh for the density and further k-points of its own for the field's response): 44 s on 4 vCPUs (Intel Xeon).", "pydefect, finite-size charge corrections, 16 runs: 2 to 3 s each on 4 vCPUs, summing to 36 s.", "Its runs, timed or not, include those on the perfect crystal, and the semilocal search for the defect's structures."]}}